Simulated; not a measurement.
{"material": "amorphous Al₇₈Zr₂₂ oxide", "family": "silicate glasses and oxynitrides", "design": {"base": "Al", "second": "Zr", "second_percent": 22, "third": null, "third_percent": 0, "fourth": null, "fourth_percent": 0, "nitrogen": 0}, "nominal_atomic_percent": {"Al": 29.89, "O": 61.69, "Zr": 8.43}, "method": "One cell of this glass, which learned potentials quenched from the melt and DFT then relaxed. One cell's values scatter about the glass's. Springs kept the hot anions from pairing. So fast a quench leaves more disorder than a real glass has, and the composition may really crystallise or unmix. VASP then calculated the cells in r²SCAN+rVV10 at one k-point, without spin. A cell counts as relaxed if no force is over 0.15 eV/Å. A learned potential proposes how the ions follow a strain or a field, and directions in which it slides are pinned. That can leave one cell's modulus a fifth too high. The moduli are Voigt's averages, an upper bound. Neighbours are counted within 1.32 times the cation's usual distance to its three nearest anions, and their means are over the cations. The mean bond length averages each kind of bond's median. The formation energy is from the elements' crystals and molecules, whose runs had their own cutoff and k-meshes, with no correction. The electrons' responses are plain r²SCAN's. The spectrum is of independent electrons on a finer mesh, with the empty bands raised by HSE06's shift. Tauc's line is fitted where α is 30,000 to 200,000 per cm, and no gap is given where it ends well below the cells' lowest transitions. The index is at 633 nm, from ε∞ in a finite field, with that spectrum's dispersion.", "check_against_measurements": {"summary": "Against measurements on dense films and bulk glasses of oxides and oxynitrides, this method's mean error, and its root-mean-square error in a change, were: density 1% low and 5% (45 cases); Young's modulus 18% low and 21% (29 cases); index 1% high and 3% (34 cases); dielectric constant κ 3% low and 37% (76 cases); Tauc gap 13% low and 23% (31 cases, and 1 with no value). Over amorphous materials of all sorts, they were 1% high and 2% for 50 bond lengths, and 1% high and 13% for 53 coordination numbers. No formation energy or thermal conductivity was compared.", "properties": {"density": {"bar": "met", "least_change_taken_as_resolved": "12%"}, "Young's modulus": {"bar": "missed, with an error in a change of 21% (23% among films), against a bar of 11% and 64% for predicting no change", "least_change_taken_as_resolved": "26%"}, "refractive index": {"bar": "missed, with an error in a change of 4.1% among films, against a bar of 3.5% and 19% for predicting no change", "least_change_taken_as_resolved": "7%"}, "dielectric constant κ": {"bar": "missed, with an error in a change of 37% (45% among films), against a bar of 15% and 90% for predicting no change", "least_change_taken_as_resolved": "45%"}, "Tauc gap": {"bar": "missed, with an error in a change of 23%, against a bar of 9% and 39% for predicting no change", "least_change_taken_as_resolved": "26%"}, "mean bond length": {"bar": "missed, with an error in a change of 2.7% among films, against a bar of 2% and 22% for predicting no change", "least_change_taken_as_resolved": "4%"}, "mean coordination number": {"bar": "missed, with an error in a change of 13% (15% among films), against a bar of 10% and 69% for predicting no change", "least_change_taken_as_resolved": "17%"}}}, "atoms_in_the_cell": {"Al": 30, "O": 61, "Zr": 8}, "density_g_per_cm3": 3.67, "youngs_modulus_gpa": 125.069, "mean_coordination": 5.0, "mean_bond_length_angstrom": 1.899, "formation_energy_ev_per_atom": -3.296, "static_dielectric_constant": 12.975, "refractive_index": 1.785, "tauc_gap_ev": 5.537, "bulk_modulus_gpa": 106.238, "shear_modulus_gpa": 47.963, "electronic_dielectric_constant": 3.122, "hse06_gap_between_levels_at_gamma_ev": 5.709, "failures": [], "structure_from_the_learned_potential": {"cubic_cell_side_angstrom": 10.431, "positions_angstrom": {"Al": [[10.362, 4.529, 9.678], [0.189, 1.557, 0.012], [7.056, 3.357, 5.581], [3.882, 1.566, 1.708], [9.672, 7.921, 6.703], [3.196, 9.471, 1.854], [10.025, 4.75, 4.197], [3.045, 1.968, 9.118], [3.315, 10.224, 6.594], [2.359, 3.704, 4.245], [8.372, 5.825, 6.242], [6.039, 2.362, 8.038], [9.347, 7.298, 9.316], [5.48, 6.987, 2.032], [5.155, 3.955, 2.634], [6.829, 2.047, 0.518], [3.158, 6.722, 3.061], [7.644, 3.161, 2.859], [1.249, 8.39, 4.878], [1.748, 0.758, 4.171], [8.268, 10.027, 9.237], [9.291, 0.97, 2.682], [5.748, 4.79, 10.275], [3.296, 2.832, 6.572], [5.25, 10.314, 9.758], [10.22, 3.278, 6.644], [3.818, 7.875, 8.197], [1.984, 7.138, 0.195], [3.274, 5.214, 9.114], [1.907, 5.936, 6.071]], "O": [[0.326, 7.525, 10.301], [5.087, 3.117, 6.705], [10.086, 3.725, 8.243], [6.902, 0.476, 10.084], [2.628, 9.158, 7.823], [0.867, 7.359, 6.303], [8.898, 3.946, 5.586], [8.129, 1.861, 4.067], [9.394, 6.32, 4.801], [8.252, 2.045, 1.574], [6.668, 4.274, 1.565], [6.244, 6.428, 0.542], [2.925, 0.529, 2.823], [2.915, 2.358, 0.478], [6.548, 3.216, 9.585], [0.319, 3.268, 0.464], [9.47, 7.224, 2.344], [7.805, 7.583, 6.072], [1.204, 8.813, 3.17], [3.326, 4.528, 5.522], [4.929, 7.412, 6.704], [2.473, 2.173, 5.043], [2.442, 6.898, 4.606], [2.154, 6.218, 1.741], [1.062, 4.238, 3.188], [9.053, 5.623, 10.215], [8.38, 8.518, 10.145], [0.062, 0.536, 1.393], [6.28, 3.591, 3.999], [9.848, 9.161, 5.377], [10.009, 8.887, 8.142], [6.944, 7.178, 2.946], [2.026, 8.862, 0.769], [8.828, 9.685, 2.735], [2.966, 3.555, 8.261], [7.747, 10.059, 7.524], [4.146, 8.098, 2.442], [6.817, 5.03, 6.263], [2.745, 1.285, 7.341], [7.272, 9.728, 4.9], [1.567, 1.007, 9.468], [0.065, 1.154, 3.981], [4.619, 5.681, 2.928], [2.941, 6.114, 7.496], [4.905, 10.275, 6.042], [9.578, 0.765, 9.271], [8.826, 4.496, 2.881], [1.575, 5.258, 9.906], [3.455, 3.327, 2.819], [10.305, 1.467, 6.664], [0.868, 4.445, 5.685], [2.046, 9.921, 5.396], [4.025, 4.619, 0.346], [7.347, 2.071, 6.777], [3.45, 7.034, 9.7], [5.13, 5.242, 8.616], [5.508, 2.201, 1.751], [5.241, 8.984, 8.646], [4.326, 10.398, 0.817], [4.77, 1.383, 8.908], [9.208, 6.458, 7.718]], "Zr": [[8.62, 0.637, 5.61], [8.382, 8.157, 4.0], [2.106, 4.135, 1.258], [8.13, 5.96, 1.556], [0.769, 0.071, 7.919], [0.019, 8.857, 1.503], [6.276, 9.012, 6.632], [4.883, 5.393, 6.682]]}}, "structure_relaxed_by_dft": {"cubic_cell_side_angstrom": 10.44, "positions_angstrom": {"Al": [[10.375, 4.541, 9.688], [0.182, 1.565, 0.018], [7.046, 3.362, 5.585], [3.879, 1.575, 1.722], [9.683, 7.927, 6.703], [3.2, 9.485, 1.865], [10.033, 4.755, 4.198], [3.046, 1.972, 9.135], [3.309, 10.237, 6.603], [2.367, 3.706, 4.25], [8.374, 5.832, 6.246], [6.046, 2.355, 8.043], [9.36, 7.32, 9.316], [5.486, 6.995, 2.026], [5.162, 3.957, 2.628], [6.832, 2.051, 0.518], [3.16, 6.738, 3.061], [7.655, 3.164, 2.856], [1.258, 8.393, 4.888], [1.749, 0.762, 4.183], [8.262, 10.037, 9.249], [9.299, 0.973, 2.684], [5.759, 4.794, 10.276], [3.3, 2.834, 6.583], [5.246, 10.324, 9.772], [10.225, 3.277, 6.646], [3.819, 7.878, 8.203], [1.988, 7.143, 0.195], [3.283, 5.218, 9.125], [1.913, 5.938, 6.076]], "O": [[0.325, 7.534, 10.315], [5.094, 3.116, 6.71], [10.135, 3.722, 8.251], [6.9, 0.478, 10.097], [2.627, 9.163, 7.827], [0.862, 7.352, 6.298], [8.902, 3.945, 5.592], [8.135, 1.857, 4.055], [9.386, 6.321, 4.801], [8.26, 2.042, 1.568], [6.682, 4.275, 1.561], [6.263, 6.427, 0.541], [2.916, 0.536, 2.83], [2.914, 2.363, 0.483], [6.553, 3.215, 9.589], [0.319, 3.278, 0.468], [9.473, 7.234, 2.341], [7.815, 7.596, 6.084], [1.23, 8.798, 3.175], [3.324, 4.525, 5.535], [4.934, 7.42, 6.716], [2.473, 2.174, 5.052], [2.462, 6.899, 4.62], [2.166, 6.225, 1.737], [1.073, 4.254, 3.193], [9.067, 5.632, 10.224], [8.379, 8.527, 10.15], [0.069, 0.536, 1.397], [6.289, 3.597, 3.995], [9.862, 9.166, 5.376], [10.017, 8.886, 8.148], [6.946, 7.173, 2.952], [2.034, 8.866, 0.774], [8.843, 9.695, 2.745], [2.98, 3.56, 8.272], [7.748, 10.069, 7.535], [4.157, 8.109, 2.445], [6.819, 5.039, 6.259], [2.741, 1.288, 7.353], [7.272, 9.741, 4.907], [1.56, 1.027, 9.477], [0.064, 1.145, 3.989], [4.621, 5.685, 2.913], [2.948, 6.123, 7.503], [4.9, 10.29, 6.047], [9.588, 0.754, 9.288], [8.839, 4.496, 2.88], [1.582, 5.264, 9.917], [3.462, 3.326, 2.824], [10.309, 1.468, 6.671], [0.864, 4.447, 5.683], [2.049, 9.93, 5.4], [4.036, 4.616, 0.339], [7.354, 2.077, 6.779], [3.453, 7.035, 9.706], [5.143, 5.252, 8.623], [5.509, 2.212, 1.747], [5.238, 8.994, 8.656], [4.318, 10.419, 0.819], [4.768, 1.383, 8.915], [9.213, 6.46, 7.725]], "Zr": [[8.626, 0.63, 5.603], [8.384, 8.161, 4.001], [2.11, 4.139, 1.262], [8.139, 5.962, 1.557], [0.758, 0.076, 7.935], [0.031, 8.863, 1.512], [6.272, 9.021, 6.635], [4.885, 5.395, 6.686]]}}, "run_times": ["melt and quench on the learned potential PET-MAD-S 1.6, 3 runs (99 atoms): 5,628 to 5,799 s each on 4 vCPUs (Intel Xeon).", "r²SCAN+rVV10 relaxation in VASP, 6 runs (99 to 102 atoms): 320 to 523 s each on 16 vCPUs (AMD EPYC).", "r²SCAN response to a field in VASP, 4 runs (99 to 102 atoms): 550 to 1,236 s each on 16 vCPUs (AMD EPYC, Intel Xeon).", "r²SCAN+rVV10 force constants in VASP, 4 runs (99 to 102 atoms): 390 to 1,020 s each on 16 vCPUs (AMD EPYC, Intel Xeon).", "r²SCAN+rVV10 elastic constants in VASP, 6 runs (99 to 102 atoms): 519 to 881 s each on 16 vCPUs (AMD EPYC, Intel Xeon).", "HSE06 levels in VASP, 4 runs (99 to 102 atoms): 122 to 187 s each on 16 vCPUs (AMD EPYC).", "r²SCAN optical spectrum in VASP, 4 runs (99 to 102 atoms): 349 to 625 s each on 16 vCPUs (AMD EPYC).", "melt and quench on the learned potential PET-MAD-S 1.6 (with VASP's single points, to correct its pressure), 3 runs (102 atoms): 7,954 to 7,985 s each on 4 vCPUs (AMD EPYC)."]}